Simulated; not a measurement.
{"property": "how strain changes a point defect's energies", "host": "WC-type TaN", "formula": "TaN", "defect": "Ir on a site of Ta", "symbol": "Ir_Ta", "method": "Plane-wave PAW DFT, in a supercell of 96 sites with 5×5×4 k-points, Methfessel–Paxton smearing of 0.2 eV and the defect's own symmetry, at 0 K and without vibrations, dispersion or spin–orbit coupling. It started on that site and was rattled and relaxed, and no other site was searched. PBEsol relaxed the atoms to 0.005 eV/Å without strain, and to 0.01 at each strain of the series. r²SCAN and RPBE each moved the atoms again, without strain. Each method has its own lattice and elastic constants, and its cutoff's middle is 510 eV in PBEsol, 570 eV in r²SCAN and 510 eV in RPBE. Each relaxed cell was searched for lower electronic states of that symmetry. A strained one starts from the unstrained structure and magnetic order, so another form may come lower under strain. Dipoles come from the stress less the perfect supercell's, averaged over the defect's own symmetry.", "known_error": "On about 4×4×4 k-points the main method (PBEsol, or RPBE in Fe, Co and Ni) missed 63 measured volumes of solutes and vacancies in elemental metals by just over 25% of their mean size on average, with every clear sign right, which narrowly fails a mark that was set beforehand. It was worst in iron and for both vacancies that were checked, whose contractions came out about twice the measured ones. No compound was checked. The series' departures from straight lines depend on the k-mesh, and are unsure.", "definitions": "Strain and stress are positive in tension. The conventional cell's a lies along x and its b in the plane of x and y, and tensors are listed as xx, yy, zz, yz, xz and xy. The elastic dipole is minus the formation energy's slope in the strain, with the atoms' chemical potentials fixed. The relaxation volume is that energy's slope in the pressure, where 1 Å³ is 6.24 meV/GPa. It's the crystal's change of volume at a fixed number of sites. An atom's listed neighbours are only its nearest, and may leave out bonds that are over about a tenth longer. Under biaxial strain the crystal is a film on the named plane with a free face, and under uniaxial stress a bar along the named direction with free sides, both by linear elasticity.", "notes": ["In this host the slopes under biaxial strain or uniaxial stress may depend on the k-mesh. In three of eight repeats on a finer k-mesh in non-cubic metals, a single defect's slope under biaxial strain or uniaxial stress moved by 12 to 17%, while its volume held.", "In r²SCAN the program doubted the state or energy of the defect (carriers_across_gap).", "At some strains the program doubted the state or energy of the defect (carriers_across_gap)."], "host_crystal": {"space_group": "P-6m2", "a_b_c_Å": {"PBEsol": [2.924, 2.924, 2.871], "r²SCAN": [2.936, 2.936, 2.885], "RPBE": [2.964, 2.964, 2.913]}, "volume_per_atom_Å3": {"PBEsol": 10.63, "r²SCAN": 10.77, "RPBE": 11.08}, "bulk_modulus_GPa": {"PBEsol": 359, "r²SCAN": 356, "RPBE": 319}, "elastic_constants_in_PBEsol_GPa": {"C11": 666, "C12": 216, "C13": 156, "C33": 852, "C44": 254, "C66": 225}}, "structure_in_PBEsol": {"point_group_within_0.04_Å": "3m", "in_words": "One Ir has 3 N at 2.15 Å, and lies 0.33 Å from a site of Ta, which in the perfect crystal has 6 neighbours at a mean 2.22 Å.", "nearest_atoms_Å": ["Ir 0.00 0.00 0.00", "N 1.56 -0.90 1.16", "N -1.56 -0.90 1.16", "N 0.00 1.80 1.16"]}, "Bader_charges_and_volumes_in_PBEsol": "Ir -0.08 e and 15.9 Å³; the perfect host's N -1.57 e and 9.6 Å³; the perfect host's Ta +1.57 e and 11.6 Å³", "elastic_dipole_eV": {"PBEsol": [2.2, 2.2, 3.0, 0.0, 0.0, 0.0], "r²SCAN": [2.5, 2.5, 3.9, 0.0, 0.0, 0.0], "RPBE": [2.8, 2.8, 3.4, 0.0, 0.0, 0.0]}, "relaxation_volume_Å3": {"PBEsol": 1.1, "r²SCAN": 1.3, "RPBE": 1.5}, "slopes_of_the_formation_energy": {"meV_per_%_of_biaxial_strain": {"(0 0 1)": {"PBEsol": -34, "r²SCAN": -37, "RPBE": -45}}, "meV_per_%_of_strain_under_uniaxial_stress": {"[1 0 0]": {"PBEsol": -12, "r²SCAN": -13, "RPBE": -16}}}, "agreement_of_the_methods": "Each of the defect's volumes and slopes has 3 methods. Of the 3 that aren't close to zero, they agree on every sign, and their range is a median 25% of the largest size.", "series_in_PBEsol": {"hydrostatic_pressure": {"volume_change_%": [-1.5, 0.0, 1.5], "pressure_GPa": [5.57, 0.0, -5.19], "defect": {"change_in_formation_energy_meV": [35, 0, -39], "mean_distance_from_Ir_to_its_3_nearest_N_Å": [2.135, 2.145, 2.155]}}, "biaxial_strain_on_(0 0 1)": {"strain_%": [-2.0, -1.0, 0.0, 1.0, 2.0], "stress_GPa": [-17.87, -8.59, 0.0, 7.93, 15.24], "volume_change_per_unit_strain": 1.63, "defect": {"change_in_formation_energy_meV": [26, 23, 0, -45, -111], "mean_distance_from_Ir_to_its_3_nearest_N_Å": [2.115, 2.129, 2.145, 2.162, 2.18]}}, "uniaxial_stress_along_[1 0 0]": {"strain_%": [-1.0, 0.0, 1.0], "stress_GPa": [-6.01, 0.0, 5.63], "volume_change_per_unit_strain": 0.58, "defect": {"change_in_formation_energy_meV": [10, 0, -14], "mean_distance_from_Ir_to_its_3_nearest_N_Å": [2.139, 2.145, 2.151]}}}, "run_times": ["PBEsol relaxation, in the DFT code (96 atoms): 76 s on 32 vCPUs (Intel Xeon).", "PBEsol relaxation and search for lower states of the perfect supercell, in the DFT code (96 atoms): 102 s on 32 vCPUs (AMD EPYC).", "PBEsol relaxation and search for lower states, in the DFT code (96 atoms): 452 s on 32 vCPUs (AMD EPYC).", "PBEsol relaxations and searches for lower states under strain of the perfect supercell, in the DFT code, 3 runs (96 atoms): 244 to 500 s each on 32 vCPUs (AMD EPYC).", "PBEsol relaxations and searches for lower states under strain, in the DFT code, 3 runs (96 atoms): 795 to 2,980 s each on 32 vCPUs (AMD EPYC, Intel Xeon).", "r²SCAN relaxation and search for lower states of the perfect supercell, in the DFT code (96 atoms): 177 s on 32 vCPUs (AMD EPYC).", "r²SCAN relaxation and search for lower states, in the DFT code (96 atoms): 752 s on 32 vCPUs (AMD EPYC).", "RPBE relaxation and search for lower states of the perfect supercell, in the DFT code (96 atoms): 99 s on 32 vCPUs (AMD EPYC).", "RPBE relaxation and search for lower states, in the DFT code (96 atoms): 1,282 s on 32 vCPUs (Intel Xeon)."]}